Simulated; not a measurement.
{"material": "amorphous SiO₂/largely crystalline HfO₂ with an oxide layer of 75% Ra and 25% Ta", "family": "dipole layers between amorphous silica and largely crystalline hafnia", "design": {"dopant": "Ra", "codopant": "Ta", "share": 25}, "added_cations_1e14_per_cm2": {"Ra": 5.44, "Ta": 1.81}, "method": "Learned potentials made this structure. NEP89 quenched the two films, and PET-MAD relaxed them, and then, with every mass set to 25 u, melted the middle of the stack at 5000 K, held it at 3200 K for 4.5 ps, cooled it to 1400 K in 9 ps and then to 100 K, and relaxed it. r²SCAN at 500 eV (PAW, Γ point, dipole correction) then relaxed it for up to 12 steps, towards 0.12 eV/Å. Atoms tagged 0 stayed where the potentials put them, and those tagged 2 moved as one body. The undoped stacks' and crystalline oxides' values were calculated beforehand in the DFT code, with the same PAW files. A threshold shift is the vacuum step of a blank, which is the same stack with a layer of HfO₂, less this stack's.", "check_against_measurements": "This method missed its check: for six elements, differences between mean shifts were 0.32 V off, where 0.25 was allowed and predicting no change gives 0.44. That supports a large change's direction, and not its size. The other quantities are unchecked. No measured shift was compared for Ra.", "limits": "There is no silicon channel, gate metal or fixed charge, and the layer was put at the interface by hand. The potentials have no explicit long-range electrostatics. PET-MAD's energies favour large dipoles more than r²SCAN's do, so it probably exaggerates differences between layers. The slab's free faces can set its gap. The melt's height is fixed by an assumed volume for each oxide, which the added thickness mostly repeats.", "note": "This is one small glass. Its step scatters from glass to glass by 0.6 to 1.2 V, depending on the layer, so only the mean of many is a prediction. A state's shares are as the DFT code divides it among the atoms, and another division would give other shares.", "zero_of_the_shifts": "The blank only adds HfO₂ to HfO₂, which should shift nothing, yet its vacuum step lies 0.26 ± 0.05 V from that of the stack with no layer, for an unknown cause. So the zero of these shifts is unsure by about that much, and those from the blank were mostly more negative than the measured ones.", "threshold_shift_of_all_cells_V": {"mean": -0.951, "standard_error": 0.089, "cells": 128, "mean_from_the_stack_with_no_layer": -0.686}, "r2SCAN": {"vacuum_step_hafnia_less_silica_eV": -0.186, "slab_gap_eV": 3.95, "highest_filled_state_shares": {"O": 0.95, "Si": 0.0, "Hf": 0.05, "Ta": 0.0, "Ra": 0.0}, "lowest_empty_state_shares": {"O": 0.65, "Si": 0.06, "Hf": 0.11, "Ta": 0.03, "Ra": 0.15}, "threshold_shift_V": -1.636, "largest_force_left_eV_per_angstrom": 0.095, "dopants": {"Ra": {"effective_coordination_number": 6.72, "oxygen_bond_angstrom": 2.842, "share_of_its_oxygens_on_Si": 0.3, "share_of_its_oxygens_on_Hf": 0.7}, "Ta": {"effective_coordination_number": 4.24, "oxygen_bond_angstrom": 1.883, "share_of_its_oxygens_on_Si": 0.11, "share_of_its_oxygens_on_Hf": 0.56}}, "Si_O_Si_bridges": 45, "oxygens_on_one_Si": 6, "O_O_bonds": 0}, "structure_from_the_learned_potentials": {"cell_angstrom": [10.5, 10.5, 30.0], "elements": "O O Si O O O O O O Si Si Si Si O O Si O Si O O O Si Si O O Si O O Si O O O O Si O Si Si O O Si O O O O O O O O Si O O O Si O O O O Si Si Si Si O Si Si O O O O O Si O O Hf O O Hf O Hf Hf O O O Hf Hf O O Hf O Hf O Hf O O O Hf O Hf O O O O O Hf O O O O O O O O O O O O O O O O Hf O O Hf Hf O O O Hf O O Hf Hf O O O Hf O O Hf Hf O Hf Hf Hf Ta O O O Ra O Ra Ra O O O Ra O Ra O O Ta Ra O", "tags": "1100100101001000111011101110101010011110011010010110010101100001001110102121212121212111222222121111122122221112111121111112112222112222122121221111111111111111111", "positions_angstrom": [[10.187, 2.788, 12.342], [5.839, 8.503, 11.97], [0.344, 5.976, 6.21], [9.718, 9.804, 5.398], [3.693, 4.329, 10.13], [4.152, 6.838, 7.897], [7.251, 0.693, 5.283], [8.639, 4.638, 11.204], [0.529, 8.757, 7.517], [6.609, 9.739, 11.392], [0.458, 9.596, 8.889], [3.5, 6.407, 6.47], [2.864, 5.212, 11.186], [6.832, 5.11, 6.76], [0.654, 3.058, 7.941], [5.507, 4.121, 6.628], [6.794, 10.187, 9.812], [9.14, 8.499, 11.182], [7.948, 5.889, 8.996], [6.113, 8.684, 7.902], [1.462, 2.177, 10.463], [5.208, 3.975, 9.705], [7.664, 5.749, 10.538], [4.323, 5.068, 6.013], [2.578, 8.624, 12.202], [1.172, 8.547, 13.102], [6.173, 5.286, 13.493], [5.189, 3.599, 8.136], [0.43, 2.091, 9.222], [5.562, 2.706, 5.756], [2.481, 6.648, 10.588], [8.28, 10.356, 7.486], [5.954, 0.558, 12.143], [6.818, 10.139, 8.169], [4.544, 0.043, 5.366], [1.312, 2.885, 11.945], [4.798, 4.369, 13.397], [3.8, 5.325, 12.544], [9.645, 9.095, 9.758], [5.759, 1.071, 5.92], [3.595, 9.379, 7.517], [1.508, 4.476, 11.614], [5.705, 2.552, 10.315], [9.48, 6.137, 7.139], [2.166, 2.321, 13.117], [8.721, 3.647, 7.49], [3.735, 7.748, 5.508], [1.685, 9.146, 9.836], [0.486, 8.895, 5.883], [9.446, 2.39, 9.887], [8.181, 7.17, 11.131], [1.92, 6.02, 6.687], [4.563, 8.34, 8.321], [7.714, 2.376, 12.003], [1.916, 9.595, 5.438], [6.126, 5.136, 10.486], [0.292, 7.362, 5.313], [2.752, 8.244, 10.594], [6.118, 2.104, 11.785], [8.717, 0.44, 6.014], [3.476, 9.358, 5.888], [0.119, 4.393, 5.731], [10.071, 3.192, 6.725], [8.988, 3.074, 11.277], [9.642, 1.796, 6.013], [0.574, 0.648, 8.513], [4.185, 8.516, 9.896], [0.965, 9.886, 14.0], [5.209, 2.927, 12.827], [8.234, 5.179, 7.627], [8.214, 9.651, 11.901], [5.866, 0.78, 7.516], [6.684, 5.918, 23.191], [10.142, 5.789, 21.106], [4.935, 7.031, 22.9], [3.133, 7.259, 18.255], [6.682, 4.544, 24.663], [4.91, 4.669, 20.631], [1.436, 3.254, 24.291], [8.688, 6.215, 14.983], [3.186, 4.545, 24.662], [6.552, 0.353, 21.041], [8.435, 8.504, 24.287], [0.821, 8.722, 15.895], [1.438, 9.759, 22.704], [4.047, 2.739, 17.421], [8.536, 4.599, 20.494], [7.959, 2.739, 20.267], [3.184, 5.918, 23.188], [3.184, 9.794, 24.663], [10.185, 0.671, 23.187], [10.185, 4.547, 24.664], [3.185, 2.104, 24.717], [6.685, 7.354, 24.716], [3.504, 1.649, 19.317], [1.436, 4.508, 22.707], [4.272, 4.593, 16.847], [8.774, 9.385, 19.546], [6.24, 5.368, 16.512], [5.027, 2.904, 19.917], [2.793, 5.78, 16.729], [8.433, 4.509, 22.708], [8.435, 3.254, 24.29], [6.176, 8.096, 19.867], [10.185, 2.106, 24.715], [3.184, 7.353, 24.713], [4.935, 1.782, 22.9], [10.185, 7.357, 24.715], [10.034, 7.958, 17.158], [0.644, 2.741, 16.801], [2.364, 8.646, 17.045], [8.433, 9.758, 22.703], [1.551, 6.243, 19.073], [1.908, 0.741, 18.49], [7.264, 0.188, 16.742], [3.478, 0.506, 20.952], [8.434, 7.033, 22.899], [4.774, 5.601, 18.709], [8.0, 5.437, 18.7], [8.46, 0.707, 20.447], [3.179, 5.557, 21.079], [7.289, 8.282, 17.24], [0.457, 2.094, 18.582], [6.684, 0.668, 23.19], [3.458, 8.37, 19.866], [10.292, 0.795, 21.068], [10.184, 9.797, 24.656], [1.436, 8.504, 24.287], [4.934, 9.756, 22.706], [1.436, 1.785, 22.9], [8.865, 9.605, 17.605], [1.34, 4.827, 20.47], [4.936, 4.506, 22.705], [6.686, 2.104, 24.716], [6.685, 9.795, 24.662], [4.935, 8.502, 24.289], [6.68, 5.511, 20.98], [8.434, 1.785, 22.899], [3.184, 0.668, 23.191], [6.547, 6.817, 18.472], [1.434, 7.034, 22.898], [4.99, 9.536, 20.614], [10.184, 5.919, 23.191], [4.936, 3.253, 24.289], [7.359, 5.055, 14.998], [1.353, 7.466, 14.307], [4.973, 0.062, 18.606], [4.847, 10.053, 15.57], [0.02, 5.288, 16.879], [10.242, 3.893, 19.4], [9.036, 1.0, 14.256], [6.98, 2.656, 17.852], [10.255, 10.37, 16.29], [10.425, 8.218, 12.126], [9.142, 1.136, 18.48], [0.82, 8.82, 20.387], [4.933, 7.794, 17.295], [2.675, 1.415, 15.398], [4.297, 4.107, 14.891], [8.046, 3.384, 15.274], [5.694, 9.603, 17.106], [4.592, 7.879, 14.008], [2.135, 3.093, 19.72]]}, "structure_after_r2SCAN": {"cell_angstrom": [10.5, 10.5, 30.0], "elements": "O O Si O O O O O O Si Si Si Si O O Si O Si O O O Si Si O O Si O O Si O O O O Si O Si Si O O Si O O O O O O O O Si O O O Si O O O O Si Si Si Si O Si Si O O O O O Si O O Hf O O Hf O Hf Hf O O O Hf Hf O O Hf O Hf O Hf O O O Hf O Hf O O O O O Hf O O O O O O O O O O O O O O O O Hf O O Hf Hf O O O Hf O O Hf Hf O O O Hf O O Hf Hf O Hf Hf Hf Ta O O O Ra O Ra Ra O O O Ra O Ra O O Ta Ra O", "tags": "1100100101001000111011101110101010011110011010010110010101100001001110102121212121212111222222121111122122221112111121111112112222112222122121221111111111111111111", "positions_angstrom": [[10.308, 2.86, 12.317], [5.863, 8.566, 11.981], [0.344, 5.976, 6.21], [9.718, 9.804, 5.398], [3.75, 4.393, 10.134], [4.152, 6.838, 7.897], [7.251, 0.693, 5.283], [8.734, 4.668, 11.163], [0.529, 8.757, 7.517], [6.658, 9.784, 11.407], [0.458, 9.596, 8.889], [3.5, 6.407, 6.47], [2.993, 5.29, 11.242], [6.832, 5.11, 6.76], [0.654, 3.058, 7.941], [5.507, 4.121, 6.628], [6.832, 10.208, 9.803], [9.188, 8.505, 11.215], [7.964, 5.899, 8.988], [6.113, 8.684, 7.902], [1.532, 2.245, 10.433], [5.245, 3.98, 9.714], [7.714, 5.764, 10.545], [4.323, 5.068, 6.013], [2.626, 8.779, 12.181], [1.225, 8.666, 13.081], [6.484, 5.496, 13.369], [5.189, 3.599, 8.136], [0.476, 2.096, 9.231], [5.562, 2.706, 5.756], [2.564, 6.717, 10.648], [8.28, 10.356, 7.486], [6.031, 0.626, 12.143], [6.818, 10.139, 8.169], [4.544, 0.043, 5.366], [1.441, 2.932, 11.943], [5.106, 4.591, 13.372], [4.001, 5.449, 12.534], [9.672, 9.092, 9.77], [5.759, 1.071, 5.92], [3.595, 9.379, 7.517], [1.65, 4.537, 11.679], [5.742, 2.562, 10.321], [9.48, 6.137, 7.139], [2.318, 2.331, 13.072], [8.721, 3.647, 7.49], [3.735, 7.748, 5.508], [1.716, 9.146, 9.791], [0.486, 8.895, 5.883], [9.497, 2.387, 9.887], [8.224, 7.183, 11.13], [1.92, 6.02, 6.687], [4.563, 8.34, 8.321], [7.822, 2.404, 11.982], [1.916, 9.595, 5.438], [6.192, 5.123, 10.479], [0.292, 7.362, 5.313], [2.802, 8.318, 10.616], [6.214, 2.169, 11.799], [8.717, 0.44, 6.014], [3.476, 9.358, 5.888], [0.119, 4.393, 5.731], [10.071, 3.192, 6.725], [9.091, 3.109, 11.276], [9.642, 1.796, 6.013], [0.574, 0.648, 8.513], [4.225, 8.566, 9.884], [0.895, 10.043, 13.856], [5.413, 3.098, 12.843], [8.234, 5.179, 7.627], [8.272, 9.674, 11.904], [5.866, 0.78, 7.516], [7.298, 6.314, 23.19], [10.754, 6.245, 21.106], [5.549, 7.428, 22.898], [3.671, 7.737, 18.163], [7.296, 4.941, 24.662], [5.519, 5.137, 20.621], [2.05, 3.651, 24.29], [9.094, 6.484, 14.845], [3.8, 4.942, 24.66], [7.158, 0.759, 21.042], [9.049, 8.901, 24.285], [1.215, 9.179, 15.867], [2.051, 10.156, 22.703], [4.572, 3.144, 17.436], [9.135, 5.072, 20.46], [8.556, 3.221, 20.292], [3.797, 6.314, 23.187], [3.798, 10.191, 24.662], [10.799, 1.068, 23.186], [10.798, 4.944, 24.662], [3.799, 2.501, 24.716], [7.299, 7.751, 24.714], [4.076, 2.096, 19.3], [2.05, 4.905, 22.706], [4.778, 4.99, 16.847], [9.34, 9.872, 19.555], [6.709, 5.717, 16.421], [5.593, 3.374, 19.92], [3.353, 6.24, 16.663], [9.047, 4.906, 22.707], [9.049, 3.65, 24.289], [6.731, 8.516, 19.808], [10.799, 2.503, 24.714], [3.798, 7.75, 24.712], [5.549, 2.179, 22.899], [10.799, 7.754, 24.713], [10.515, 8.438, 17.177], [1.255, 3.258, 16.873], [2.875, 9.068, 16.868], [9.047, 10.155, 22.702], [2.152, 6.701, 19.042], [2.487, 1.203, 18.444], [7.788, 0.655, 16.706], [4.095, 0.936, 20.942], [9.048, 7.43, 22.898], [5.324, 6.04, 18.679], [8.53, 5.866, 18.658], [9.059, 1.198, 20.471], [3.781, 5.988, 21.085], [7.832, 8.762, 17.218], [1.034, 2.563, 18.615], [7.298, 1.065, 23.189], [4.034, 8.845, 19.762], [10.891, 1.225, 21.078], [10.798, 10.194, 24.655], [2.05, 8.901, 24.286], [5.548, 10.152, 22.704], [2.05, 2.182, 22.899], [9.385, 10.124, 17.632], [1.938, 5.29, 20.436], [5.55, 4.903, 22.704], [7.299, 2.501, 24.715], [7.299, 10.192, 24.66], [5.549, 8.898, 24.288], [7.287, 5.965, 20.999], [9.048, 2.182, 22.898], [3.798, 1.065, 23.19], [7.089, 7.254, 18.399], [2.048, 7.431, 22.897], [5.575, 9.981, 20.585], [10.798, 6.316, 23.19], [5.55, 3.65, 24.288], [7.738, 5.35, 14.859], [1.597, 7.722, 14.362], [5.556, 0.522, 18.57], [5.346, 10.414, 15.523], [0.524, 5.75, 16.786], [10.835, 4.382, 19.387], [9.173, 1.15, 14.231], [7.515, 3.096, 17.85], [10.775, 10.872, 16.291], [10.499, 8.19, 12.122], [9.694, 1.624, 18.495], [1.369, 9.202, 20.399], [5.484, 8.211, 17.214], [3.053, 1.81, 15.506], [4.649, 4.436, 14.897], [8.382, 3.677, 15.172], [6.222, 10.039, 17.056], [4.621, 8.062, 14.155], [2.697, 3.516, 19.752]]}, "run_times": ["melt and quench of 2 cells with the learned potential PET-MAD, 64 runs (163 atoms): 2,093 to 5,482 s each on 4 vCPUs (AMD EPYC, Intel Xeon).", "r²SCAN relaxation, 128 runs (163 atoms): 359 to 2,235 s each on 16 vCPUs (AMD EPYC, Intel Xeon).", "HSE06 single point, 4 runs (163 atoms): 521 to 1,198 s each on 16 vCPUs (AMD EPYC, Intel Xeon)."]}